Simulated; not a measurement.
{"formula": "LiFeAsO4", "space_group": "Pnma", "property": "band gap and magnetic moments under pressure", "method": {"name": "r²SCAN+U (U = 2.5 eV on Fe), from cells of slightly less and more volume with the shape and atoms relaxed, at 0 K", "program": "dft", "known_error": "In our tests of r²SCAN on nine mostly stiff crystals without moments, the gap's dE/d ln V was on average 1.0 eV from the measured one and its dE/dP 7 meV per GPa, though a soft crystal's error per GPa can be many times that, and those tests say nothing of a magnet's slopes."}, "notes": ["The remaining notes are on the crystal's structure and ground state.", "In our tests on oxides, the gap in r²SCAN with a U missed measured ones by 0.5 eV on average, and was about as often too wide as too narrow.", "r²SCAN+U can choose the wrong magnetic order, or give one to a crystal that really has none."], "caution": "Some of these results are doubtful; see the notes after them.", "values": {"gap_slope_with_pressure_meV_per_GPa": -9.9, "gap_slope_with_log_volume_eV": 0.89, "least_direct_gap_slope_with_log_volume_eV": 0.81, "log_moment_slope_with_log_volume": 0.03, "hydrostatic_bulk_modulus_GPa": 89.3}, "structure": {"cell": {"a": 10.591, "b": 6.082, "c": 4.872}, "sites": [["Li", "4a", 0, 0, 0], ["Fe", "4c", 0.2223, 0.25, 0.4836], ["As", "4c", 0.4069, 0.25, 0.9327], ["O", "4c", 0.0521, 0.25, 0.7124], ["O", "4c", 0.407, 0.25, 0.2767], ["O", "8d", 0.1692, 0.5335, 0.2823]], "relaxed_in": "r²SCAN+U (U = 2.5 eV on Fe)", "starting_structure": "a calculated one from the Materials Project"}, "ground_state": {"method": "r²SCAN+U", "program": "dft", "energy_above_hull_meV_per_atom": 7, "band_gap_eV": 2.14, "magnetic_order": "antiferromagnetic"}, "notes_on_the_results": {"notes": ["With 2% less and more volume (steps of 0.02 in ln V), and the shape and atoms relaxed, in the same magnetic order, the pressure changes by +1.86 and −1.71 GPa, which is a bulk modulus of 89.3 GPa. Each 1% of volume changes a by 0.40%, b by 0.29% and c by 0.31%.", "The r²SCAN+U gap changes by −17 meV when squeezed and by +18 meV when stretched, so dE/d ln V is 0.89 eV and dE/dP is −9.9 meV per GPa.", "The least direct gap changes by −16 meV when squeezed and by +17 meV when stretched, so its dE/d ln V is 0.81 eV and its dE/dP is −9.1 meV per GPa.", "The integral of the spin density's size, which is 0.56 μB per atom, changes by −0.07% when squeezed and by +0.07% when stretched, so d ln m/d ln V is 0.03.", "A slope of under 1 eV in the volume is within the method's error, so even its sign is unsure."]}, "run_times": {"this_property": ["r²SCAN+U relaxation in a fixed cell, 6 runs (28 atoms, 120 k-points, spin-polarised): from 48 s (2 steps) to 2.1 min (6 steps) on 16 vCPUs (AMD EPYC), summing to 8.7 min.", "r²SCAN+U single point with band energies, 3 runs (28 atoms, 120 k-points, spin-polarised): from 40 s (bands at 40 k-points) to 48 s (bands at 51 k-points) on 16 vCPUs (AMD EPYC), summing to 2.2 min.", "Together these used 2.9 vCPU-hours."]}}